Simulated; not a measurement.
{"formula": "SeBr3Cl", "space_group": "Pmn2_1", "property": "refractive index and optical absorption", "method": {"name": "r²SCAN+rVV10 by independent particles, moved to HSE06's gap, without excitons, local fields, phonons or spin–orbit coupling", "program": "dft", "known_error": "In our tests on 54 crystals with direct gaps over 1.2 eV, it missed the refractive index measured below the gap by 3% on average, while Abbe numbers were about a quarter too high, and absorption near the edge was often only half the measured."}, "notes": ["Local fields would lower the index and the absorption most for light polarised perpendicular to its chains.", "The onsets share the error of HSE06's gap. In our tests on 150 semiconductors to which it gave 1 to 4 eV, HSE06 missed the measured gap by 0.3 eV on average, and was up to about 1 eV too narrow in ionic ones.", "The remaining notes are on the crystal's structure and ground state.", "The gap of a halide in r²SCAN+rVV10 is typically 25 to 35% too narrow, by our tests."], "caution": "Some of these results are doubtful; see the notes after them.", "structure": {"cell": {"a": 8.898, "b": 8.281, "c": 4.295}, "sites": [["Se", "2a", 0, 0.1874, 0], ["Br", "2a", 0, 0.8419, 0.1428], ["Br", "4b", 0.222, 0.1923, 0.3173], ["Cl", "2a", 0, 0.4467, 0.8815]], "relaxed_in": "r²SCAN+rVV10", "starting_structure": "a calculated one from the Alexandria database"}, "values": {"refractive_index_at_long_wavelengths": 2.57, "electronic_permittivity": 6.61, "refractive_index_at_589_nm": 3.02, "refractive_index_at_589_nm_by_polarisation": {"along a": 3.87, "along b": 2.41, "along c": 2.54}, "birefringence_at_long_wavelengths": 0.888, "birefringence_at_589_nm": 1.459, "abbe_number": null, "onset_of_direct_absorption_at_1_per_μm_eV": 2.71, "onset_above_band_gap_eV": 0.46, "onset_of_direct_absorption_at_10_per_μm_eV": 2.75, "direct_absorption_at_589_nm_per_μm": 0, "efficiency_of_an_ideal_solar_cell_0.5_μm_thick_by_direct_absorption_percent": 6.9}, "ground_state": {"method": "r²SCAN+rVV10", "program": "dft", "energy_above_hull_meV_per_atom": 49, "magnetic_order": "none"}, "notes_on_the_results": {"notes": ["Every transition is moved up by 0.61 eV, which makes the least direct gap 2.71 eV, as in HSE06. The band gap in HSE06 is 2.25 eV, and without phonons nothing is absorbed between the two.", "The transition across r²SCAN+rVV10's least direct gap, at Γ, is allowed: its Kane energy 2|p|²/m is 1.91 eV, as a mean over polarisations (5.7 along a, 0.06 along b and 0.00 along c). That is summed over the 2 transitions within about 0.03 eV of the lowest.", "Some polarisation reaches 1 per μm at 2.71 eV, and at 2.86 eV all of them do, a spread of 0.15 eV. By axis, it is first reached at 2.71 eV along a, 2.86 eV along b and 2.81 eV along c.", "Up to 10 eV, the mean ε₂, smoothed by 0.1 eV, has peaks of 17 at 3.1 eV and 3.5 at 9.1 eV.", "The mean index rises by 0.6419 from 656 to 486 nm, for an Abbe number of 3.1, which doesn't count, since the crystal absorbs at or near those wavelengths.", "Sunlight (AM1.5G) offers 9.8 mA/cm² above the band gap of 2.25 eV, of which a film 500 nm thick on a mirror, with no reflection at its front, absorbs 3.9 by direct transitions. With only the radiative loss of a perfect absorber with that gap, a film's efficiency would be 6.9%. With so indirect a gap a real film also absorbs with a phonon's help, as silicon does, and could be far more efficient.", "Spin–orbit coupling, which is left out, narrows the band gap by 0.09 eV, and may move the onsets by as much.", "The remaining notes are on the crystal's structure and ground state.", "The crystal's relaxation moved far from the starting structure."]}, "run_times": {"this_property": ["HSE06 single point with band energies (10 atoms, 32 k-points, bands at 1 k-point): 19 s on 16 vCPUs (Intel Xeon).", "r²SCAN+rVV10 single point with independent-particle optics (10 atoms, 60 k-points, 30-point k-mesh for the optics, 100 bands, k·p interpolation between the k-points): 44 s on 4 vCPUs (Intel Xeon).", "r²SCAN+rVV10 single point with independent-particle optics (10 atoms, 60 k-points, 1 k-point for the optics, 20 empty bands): 38 s on 4 vCPUs (Intel Xeon).", "Together these used 11 vCPU-minutes."]}}